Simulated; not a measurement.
{"formula": "MgCoSn3", "space_group": "C2/m", "property": "orbital make-up of the electronic states", "method": {"name": "r²SCAN, with Löwdin's projections of the states", "program": "our DFT code", "known_error": "In our tests on 61 crystals, our DFT code and VASP agreed within 0.05 eV on a centre and 1 point on a share nine times in ten, but another choice of orbitals often changes a share by 10 to 60% of itself, and typically moves a centre by 0.1 eV, or by 0.3 for an early metal's d and 0.7 for a metal's p."}, "notes": ["Our DFT code projects the states on free atoms' orbitals, made orthogonal by Löwdin's method, and our own script averages over energy, so counts and shares are approximate.", "A shell's centre is the mean energy of the middle 80% of its filled states, over all its element's atoms, and its marks are the means around their 10% and 90% points. Its count includes its share of the bonds, so a formally empty shell has one too.", "Energies are from the Fermi level, and states are counted down to −12 eV, or −17 for Sn 5s and Sn 5p. A shell may have gaps between its marks, so its centre is a mean and needn't be a level. Weight in a distant band can pull a mark far out, and the centre too.", "Densities of states are of both spins, and are converged to about 5%, except beside narrow peaks and in dips. Those at the Fermi level are averaged over about 0.1 eV, so beside a steep edge they take in its tail.", "The rest of the states lies in shells that aren't named, such as most elements' outer s, or in no orbital, as between the atoms. Most metals' empty p shells aren't projected on, so their neighbours' counts and shares take in part of that weight.", "These states are calculated without spin–orbit coupling, which would split Sn 5p.", "The remaining notes are on the crystal's structure and ground state.", "r²SCAN puts the magnetic metals Cr, Fe and Co too low in energy beside many of their compounds, so one that has been made can seem unstable, most of all where that element is among its competing phases. r²SCAN puts grey tin, the reference for Sn, about 0.1 eV per atom too far below white tin, the metal (against the real difference in Mehl et al., arXiv:2010.07168). So a metal's formation energy can be about 0.1 eV too high for each Sn atom, as our fit to measured intermetallics also finds, with a wide scatter. That changes its energy above the hull only where elemental Sn is a competing phase."], "values": {"filled_shells": {"Co 3d": {"electrons_per_atom": 8.1, "centre_eV": -1.36, "lower_mark_eV": -2.7, "upper_mark_eV": -0.6}, "Sn 5s": {"electrons_per_atom": 1.6, "centre_eV": -7.06, "lower_mark_eV": -10.1, "upper_mark_eV": -2.5}, "Sn 5p": {"electrons_per_atom": 2.7, "centre_eV": -3.14, "lower_mark_eV": -7.8, "upper_mark_eV": -0.6}}, "states_at_the_fermi_level_per_eV_per_atom": 0.36, "mean_states_per_eV_per_atom_in_ranges_from_the_fermi_level": {"−1.5 to 0 eV": 1.07, "−0.3 to 0 eV": 0.52, "0 to 0.3 eV": 0.32, "0 to 1.5 eV": 0.38}, "shares_at_the_fermi_level_percent": {"Sn 5p": 51, "Co 3d": 33, "Sn 5s": 6, "the rest": 9}, "states_at_the_fermi_level_per_eV_per_atom_of_its_element": {"Co 3d": 0.59, "Sn 5s": 0.038, "Sn 5p": 0.31}}, "structure": {"cell": {"a": 9.769, "b": 8.355, "c": 6.635, "beta": 126.62}, "sites": [["Mg", "4i", 0.056, 0, 0.252], ["Co", "4i", 0.2673, 0, 0.1215], ["Sn", "4i", 0.4162, 0, 0.6387], ["Sn", "8j", 0.2071, 0.2006, 0.7564]], "relaxed_in": "r²SCAN", "starting_structure": "a calculated one from the Alexandria database"}, "ground_state": {"method": "r²SCAN", "program": "our DFT code", "energy_above_hull_meV_per_atom": 162, "magnetic_order": "none"}, "notes_on_the_results": {"notes": ["Within 1.5 eV of the Fermi level the density of states, per eV and atom and averaged over about 0.1 eV, is highest (1.98) at −1.30 eV. It stays above half of that from −1.58 to −0.73 eV, which reaches beyond those 1.5 eV. Within 1.5 eV of the Fermi level it is lowest (0.30) at +0.15 eV."]}, "run_times": {"this_property": ["Our DFT code, r²SCAN single point with density of states (10 atoms, 252 k-points, 1,872-point k-mesh for the density of states): 44 s on 16 vCPUs (AMD EPYC)."]}}